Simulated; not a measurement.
{"series": "F between two crystals of W(110)", "what_changes": "its amount", "about": "These values are gathered from the members' own records, and the series may have further members that aren't given here. A pair of members is compared in the methods that have both. The methods disagree on it if two put it in opposite orders, each by more than any stated margin, and it's otherwise too close to tell if one is within that margin. Signs are counted likewise. A percentage is null where the mean size is within the margin. Agreement between methods doesn't show that they're right.", "quantities": [{"quantity": "the specific resistance at 300 K, in fΩ m²", "methods_and_checks": ["Landauer transmission at zero bias between perfect leads, by plane-wave DFT, with every method on one structure. The value is 1/G − (1/G₁ + 1/G₂)/2, where G₁ and G₂ are the ballistic conductances of the two leads alone. A join with foreign atoms is in the lowest form that was found with the conductors' faces free to rearrange, and not as a process would leave it. Leads of one conductor are aligned or twinned, so their clean join has no ordinary grain boundary and little or no resistance, whereas two conductors' has its own. Its values can differ twofold between nearly tied forms, or between repeats. This method missed its lab check. On sharp joins of 27 pairs of elemental metals, the main method differed from the resistances measured in cold, mostly sputtered multilayers by a factor of 1.8 on average, with 16 too high, and several off by over threefold. A magnet counted by a quarter of the sum of its two spins' resistances. Without the 4 pairs that mix most in those samples the mean factor was 1.6. Where two pairs' measurements differ by over 75%, it ordered them rightly 83% of the time. Through a layer of h-BN it was many orders of magnitude under the one measurement, whose transferred sheet may not have been in clean contact. We found no usable measurement for a conducting liner, a residue or a compound's join."], "members": [{"member": "about 3 F atoms per nm²", "note": "It has 3.5 per nm². From the bottom up, the repeat's layers of atoms around the F are 8 W / 8 W / 1 F / 7 W / 1 F / 8 W / 8 W, with 2.2, 1.5, 0.8, 0.8, 1.5 and 2.2 Å between their mean heights. The plane there that the fewest bonds between the leads' atoms cross has 89% as many as in the lower crystal, counting a bond as fading from 2.83 to 3.16 Å. Other forms, in r²SCAN: 0.677 (0.00 J/m² higher) and 0.802 (0.08 J/m² higher).", "r²SCAN": 0.707, "PBEsol": 0.638, "LAK": 0.828, "PBEsol+SOC": 0.802}, {"member": "about 7.5 F atoms per nm²", "note": "It has 7.0 per nm². From the bottom up, the repeat's layers of atoms around the F are 8 W / 7 W / 2 F / 1 F / 7 W + 1 F / 8 W, with 2.2, 0.7, 0.7, 1.0 and 2.2 Å between their mean heights. The plane there that the fewest bonds between the leads' atoms cross has 73% as many as in the lower crystal, counting a bond as fading from 2.83 to 3.16 Å. Other forms, in r²SCAN: 1.33 (0.01 J/m² higher) and 1.41 (0.11 J/m² higher)."}, {"member": "about 12 F atoms per nm²", "note": "It has 12.3 per nm². From the bottom up, the repeat's layers of atoms around the F are 8 W / 7 F + 2 W / 8 W, with 2.2 and 2.2 Å between their mean heights. The plane there that the fewest bonds between the leads' atoms cross has 26% as many as in the lower crystal, counting a bond as fading from 2.83 to 3.16 Å. Other forms, in r²SCAN: 9.98 (0.03 J/m² higher).", "r²SCAN": 3.13, "PBEsol": 2.75, "LAK": 3.54, "PBEsol+SOC": 3.52}]}, {"quantity": "the least work of separation that was found, with the foreign atoms free to take either face, in J/m²", "methods_and_checks": ["Plane-wave DFT, at 0 K, with the other methods as single points. A join with foreign atoms is in the lowest form that was found with the conductors' faces free to rearrange, and not as a process would leave it. Leads of one conductor are aligned or twinned, so their clean join has no ordinary grain boundary and little or no resistance, whereas two conductors' has its own. Its values can differ twofold between nearly tied forms, or between repeats. The work of separation is the least that was found for a cut at the join, with the foreign atoms free to take any place on either face, so a fast crack may need more. The leads' atoms only relax after each such move, though that can rebuild a face. None comes from or goes to the bulk on parting, so the faces keep any vacancies of the join. Works of adhesion missed our lab check, on 12 similar pairs, nearly all with Cu. Clean cells at 0 K differed from the measurements, most of which were made hot, by 99% of their size on average (10 too high)."], "members": [{"member": "about 3 F atoms per nm²", "note": "It has 3.5 per nm². From the bottom up, the repeat's layers of atoms around the F are 8 W / 8 W / 1 F / 7 W / 1 F / 8 W / 8 W, with 2.2, 1.5, 0.8, 0.8, 1.5 and 2.2 Å between their mean heights. The plane there that the fewest bonds between the leads' atoms cross has 89% as many as in the lower crystal, counting a bond as fading from 2.83 to 3.16 Å. On parting, 1 W of the leads moved by over 1 Å (up to 2.9), and the work includes whatever that rebuilding gains.", "r²SCAN": 4.67, "PBEsol": 4.8, "RPBE": 3.82}, {"member": "about 7.5 F atoms per nm²", "note": "It has 7.0 per nm². From the bottom up, the repeat's layers of atoms around the F are 8 W / 7 W / 2 F / 1 F / 7 W + 1 F / 8 W, with 2.2, 0.7, 0.7, 1.0 and 2.2 Å between their mean heights. The plane there that the fewest bonds between the leads' atoms cross has 73% as many as in the lower crystal, counting a bond as fading from 2.83 to 3.16 Å. On parting, 1 W of the leads moved by over 1 Å (up to 3.0), and the work includes whatever that rebuilding gains.", "r²SCAN": 3.25, "PBEsol": 3.36, "RPBE": 2.28}, {"member": "about 12 F atoms per nm²", "note": "It has 12.3 per nm². From the bottom up, the repeat's layers of atoms around the F are 8 W / 7 F + 2 W / 8 W, with 2.2 and 2.2 Å between their mean heights. The plane there that the fewest bonds between the leads' atoms cross has 26% as many as in the lower crystal, counting a bond as fading from 2.83 to 3.16 Å. On parting, 1 W of the leads moved by over 1 Å (up to 2.8), and the work includes whatever that rebuilding gains.", "r²SCAN": 1.56, "PBEsol": 1.58, "RPBE": 0.65}], "agreement": {"margin": 0.05, "all methods": {"on_each_member's_sign": {"agree": 3, "disagree": 0}, "on_each_pair's_order": {"agree": 3, "disagree": 0}}, "PBEsol against r²SCAN": {"on_each_member's_sign": {"agree": 3, "disagree": 0}, "on_each_pair's_order": {"agree": 3, "disagree": 0}, "mean_difference": 0.0867, "mean_absolute_difference_as_percent_of_the_mean_size": 2.7, "mean_absolute_difference_in_changes_between_members_as_percent_of_their_mean_size": 3.5}, "RPBE against r²SCAN": {"on_each_member's_sign": {"agree": 3, "disagree": 0}, "on_each_pair's_order": {"agree": 3, "disagree": 0}, "mean_difference": -0.91, "mean_absolute_difference_as_percent_of_the_mean_size": 28.8, "mean_absolute_difference_in_changes_between_members_as_percent_of_their_mean_size": 3.9}}}]}